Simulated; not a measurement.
{"formula": "Sr2ZnPdO5", "space_group": "Cmc2_1", "property": "point defect", "of": {"defect": "Pd on Zn's site"}, "method": {"name": "HSE06 supercell at one k-point, with the atoms held where r²SCAN left them after a search in PBEsol, and corrected for its size, with a higher spin's energy counted from its closed shell's by a second code", "program": "VASP 6.6.1, with our DFT code for the band gap and the permittivities, our DFT code for the energy of a higher spin against its closed shell, and pydefect 0.10.1 for the correction", "known_error": "This sort of defect wasn't checked systematically, but donors' levels deeper than 0.1 eV were 0.3 eV from measured ones on average, and anion vacancies' 0.5 eV. None of those checks against measurement had a state whose energy was counted from its closed shell's by a second code, as one is here."}, "notes": ["Charges from +4 to 0 were calculated, in a supercell of 90 atoms whose images lie 10.3 Å apart. There, at one mean-value k-point, away from Γ, VASP relaxed 21 defect structures with PBEsol, and then, with r²SCAN, the best at each charge that the defect held. A relaxation stops, often at its first step in the second functional, once it is predicted to gain under 4 meV more in the first or 8 meV in the second, and that gain is counted. One that runs out of steps may have up to 50 meV left. The size correction (after Kumagai and Oba) uses a static permittivity of 12.5 to 17.6 by axis.", "The remaining notes are on the crystal's structure and ground state.", "The gap of an oxide of Zn, Cd, In or tetravalent Sn in r²SCAN is often half the real one."], "caution": "Some of these results are doubtful; see the notes after them.", "structure": {"cell": {"a": 3.28, "b": 14.184, "c": 10.296}, "sites": [["Sr", "4a", 0, 0.0998, 0], ["Sr", "4a", 0, 0.1297, 0.3717], ["Zn", "4a", 0, 0.4496, 0.2193], ["Pd", "4a", 0, 0.2174, 0.6521], ["O", "4a", 0, 0.0723, 0.6232], ["O", "4a", 0, 0.2745, 0.0289], ["O", "4a", 0, 0.2989, 0.2735], ["O", "4a", 0, 0.358, 0.678], ["O", "4a", 0, 0.4989, 0.3881]], "relaxed_in": "r²SCAN", "starting_structure": "a calculated one from the Alexandria database"}, "values": {"host_band_gap_eV": 1.92, "stable_charges": [2, 1, 0], "further_charges_may_be_stable": true, "transition_levels": [{"charges": "+2/+1", "above_valence_band_eV": 0.25, "below_conduction_band_eV": 1.67}, {"charges": "+1/0", "above_valence_band_eV": 1.13, "below_conduction_band_eV": 0.79}]}, "ground_state": {"method": "r²SCAN", "program": "our DFT code", "energy_above_hull_meV_per_atom": 63, "magnetic_order": "none"}, "notes_on_the_results": {"notes": ["VASP then ran HSE06 on three of the defect's structures and on the perfect cell, with the atoms held. Those are the states that were stable in r²SCAN or might become so, with any other spin that lay lowest in PBEsol but that neither of the two could hold, and the hybrid hasn't tested any other charge. The valence-band top is the perfect cell's highest level, moved by r²SCAN's step from its k-point to the true top, and the gap of 1.9 eV is HSE06's by our DFT code.", "As the Fermi level rises through the gap, the defect's charge goes from +2 to +1, then 0. (+2/+1) lies 0.25 eV above the valence-band top and 1.67 eV below the conduction-band bottom. (+1/0) lies 1.13 eV above the valence-band top and 0.79 eV below the conduction-band bottom. No negative state was found to be stable in the gap.", "At a charge of +2, it has 5 O at 1.96 to 2.31 Å, where Zn had 4 O at 1.87 to 2.21 Å (of which 1 O is now 3.26 Å away), and lies 1.0 Å off the site. At a charge of +1, with three unpaired electrons and 53% of the atoms' spin on one Pd, it has 5 O at 1.98 to 2.34 Å, where Zn had 4 O at 1.87 to 2.21 Å. At a charge of 0, with four unpaired electrons and 38% of the atoms' spin on one Pd, it has 4 O at 1.98 to 2.25 Å, where Zn had 4 O at 1.87 to 2.21 Å.", "Where a closed shell's last filled and first empty orbitals lay close in energy and were at least partly localised, our DFT code relaxed it in r²SCAN both without spin and as a triplet. For the charge of +2, where they lay 0.48 eV apart, the triplet puts a hole into the valence band, and so isn't counted as a state of the defect; its total energy is 0.36 eV higher than the closed shell's. For the charge of 0, where they lay 0.27 eV apart, the triplet was then relaxed in VASP too, and there it lies 0.09 eV lower than the closed shell, and so takes its place. So the spin at 0 is unsure in r²SCAN. The same test on that triplet gave a quintet, which was then relaxed in VASP too, and there it lies 0.06 eV lower than the triplet, and so takes its place. So the spin at 0 is unsure in r²SCAN. Our DFT code then ran HSE06 on both spins, each held at its own structure in r²SCAN. The higher spin's energy is VASP's for the closed shell plus our DFT code's difference, and its atoms' spins are our DFT code's, by Hirshfeld's partition. In HSE06 the triplet at +2 is 0.66 eV higher than the closed shell. At the closed shell's structure instead, the triplet lies 0.47 eV higher than the closed shell. In HSE06 the triplet at 0 is 0.18 eV lower than the closed shell. At the closed shell's structure instead, the triplet lies 0.21 eV higher than the closed shell. In HSE06 the quintet at 0 is 0.35 eV lower than the closed shell, and takes its place. No state with opposed spins and no net moment was sought.", "At a charge of +2, HSE06 leaves a force of 0.9 eV/Å, net of any in the perfect cell, on an atom, so that state might gain up to some tenths of an eV by relaxing.", "Where Pd has a partly filled d or f shell, its levels are less sure, since its structures and spins come from semilocal functionals, and a hybrid too can misplace such a shell. No run was made at a negative charge, since the search stops where PBEsol shows no level of the defect's own for more electrons, so such a state isn't ruled out. That near the valence-band top, and at so high a charge, (+2/+1) may not lie in the gap at all, given the error of the correction for the cell's size.", "Each charge's spin was chosen at a k-point that splits degenerate levels, and in PBEsol unless another came close there or a triplet was run as above, so a higher one may be the true one. Only the nearest neighbours are listed, so longer bonds may be left out.", "In r²SCAN another spin lay about as low at a charge of +1. The hybrid may not have been run with that spin, so such a charge may be more stable than it seems here."]}, "run_times": {"this_property": ["Our DFT code, r²SCAN single point (18 atoms, 81 k-points): 49 s on 4 vCPUs (Intel Xeon).", "Our DFT code, HSE06 single point with band energies (18 atoms, 80 k-points, bands at 4 k-points): 2.2 min on 16 vCPUs (AMD EPYC).", "Our DFT code, r²SCAN single point with band energies (18 atoms, 80 k-points, bands at 4 k-points): 23 s on 4 vCPUs (Intel Xeon).", "Our DFT code, r²SCAN DFPT Γ-point phonons, permittivity and Born charges with their ground state (18 atoms, 120 k-points, further k-points of its own for the field's response): 76 s on 16 vCPUs (AMD EPYC).", "pydefect, finite-size charge corrections, 23 runs: 2 to 3 s each on 4 vCPUs, summing to 50 s.", "Our DFT code, r²SCAN relaxation of a supercell's atoms, to compare its spins, 6 runs (90 atoms, 1 k-point): from 2.4 min (2 steps) to 17 min (spin-polarised, 14 steps) on 4 vCPUs (Intel Xeon), summing to 46 min.", "Our DFT code, HSE06 single point of a supercell, to compare its spins, 7 runs (90 atoms, 1 k-point): from 7.6 min to 50 min (both of those: spin-polarised) on 4 vCPUs (Intel Xeon), summing to 2.4 h.", "Its runs, timed or not, include those on the perfect crystal, and the semilocal search for the defect's structures."]}}